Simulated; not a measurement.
{"material": "amorphous SiO₂/largely crystalline HfO₂ with an oxide layer of 75% Sr and 25% Ge", "family": "dipole layers between amorphous silica and largely crystalline hafnia", "design": {"dopant": "Ge", "codopant": "Sr", "share": 75}, "added_cations_1e14_per_cm2": {"Ge": 1.81, "Sr": 5.44}, "method": "Learned potentials made this structure. NEP89 quenched the two films, and PET-MAD relaxed them, and then, with every mass set to 25 u, melted the middle of the stack at 5000 K, held it at 3200 K for 4.5 ps, cooled it to 1400 K in 9 ps and then to 100 K, and relaxed it. r²SCAN at 500 eV (PAW, Γ point, dipole correction) then relaxed it for up to 12 steps, towards 0.12 eV/Å. Atoms tagged 0 stayed where the potentials put them, and those tagged 2 moved as one body. The undoped stacks' and crystalline oxides' values were calculated beforehand in the DFT code, with the same PAW files. A threshold shift is the vacuum step of a blank, which is the same stack with a layer of HfO₂, less this stack's.", "check_against_measurements": "This method missed its check: for six elements, differences between mean shifts were 0.32 V off, where 0.25 was allowed and predicting no change gives 0.44. That supports a large change's direction, and not its size. The other quantities are unchecked. No measured shift was compared for Ge. Measured with Sr alone, in other stacks: the most negative of five caps of unknown dose (Kirsch et al., Applied Physics Letters, 2008), whose shifts were 0.25 to 0.6 V in size (Sivasubramani et al., VLSI Symposium 2007).", "limits": "There is no silicon channel, gate metal or fixed charge, and the layer was put at the interface by hand. The potentials have no explicit long-range electrostatics. PET-MAD's energies favour large dipoles more than r²SCAN's do, so it probably exaggerates differences between layers. The slab's free faces can set its gap. The melt's height is fixed by an assumed volume for each oxide, which the added thickness mostly repeats.", "note": "This is one small glass. Its step scatters from glass to glass by 0.6 to 1.2 V, depending on the layer, so only the mean of many is a prediction. A state's shares are as the DFT code divides it among the atoms, and another division would give other shares.", "zero_of_the_shifts": "The blank only adds HfO₂ to HfO₂, which should shift nothing, yet its vacuum step lies 0.26 ± 0.05 V from that of the stack with no layer, for an unknown cause. So the zero of these shifts is unsure by about that much, and those from the blank were mostly more negative than the measured ones.", "threshold_shift_of_all_cells_V": {"mean": -0.923, "standard_error": 0.083, "cells": 128, "mean_from_the_stack_with_no_layer": -0.659}, "r2SCAN": {"vacuum_step_hafnia_less_silica_eV": -0.247, "slab_gap_eV": 4.117, "highest_filled_state_shares": {"O": 0.95, "Si": 0.02, "Hf": 0.0, "Ge": 0.02, "Sr": 0.01}, "lowest_empty_state_shares": {"O": 0.67, "Si": 0.15, "Hf": 0.04, "Ge": 0.07, "Sr": 0.08}, "threshold_shift_V": -0.808, "largest_force_left_eV_per_angstrom": 0.068, "dopants": {"Ge": {"effective_coordination_number": 3.83, "oxygen_bond_angstrom": 1.755, "share_of_its_oxygens_on_Si": 0.5, "share_of_its_oxygens_on_Hf": 0.25}, "Sr": {"effective_coordination_number": 5.45, "oxygen_bond_angstrom": 2.526, "share_of_its_oxygens_on_Si": 0.48, "share_of_its_oxygens_on_Hf": 0.56}}, "Si_O_Si_bridges": 42, "oxygens_on_one_Si": 11, "O_O_bonds": 0}, "structure_from_the_learned_potentials": {"cell_angstrom": [10.5, 10.5, 29.0], "elements": "O Si O O O Si Si Si Si O O Si O O Si O O Si O O O Si O O O O O Si Si Si O O O O O Si O Si O Si O O O Si Si O O O Si Si O O Si O Si O O O O O O Si O O Si O O O O O O Si Hf O O Hf O Hf O Hf O O Hf O Hf O O O O O Hf Hf Hf O O Hf O O O Hf O Hf O Hf O O O O Hf Hf Hf Hf O Hf O O O Hf O O O O O Hf O Hf O O O O Hf O O O O Hf O O O O O Hf O O O O O O O Ge O Sr O Sr O Sr Sr O Ge Sr O Sr", "tags": "000101101000011110101101111000110100010111000001100111101000011001010111222211211122221111112221221122221111221112222112212122111112211121222211111111111111111111", "positions_angstrom": [[9.705, 2.914, 5.284], [5.353, 4.503, 6.694], [2.316, 9.972, 5.808], [6.255, 3.589, 10.568], [0.91, 6.389, 7.624], [9.363, 7.081, 12.219], [4.726, 6.839, 12.81], [0.956, 6.766, 6.025], [1.728, 6.572, 11.683], [6.154, 0.969, 7.89], [7.594, 1.298, 5.722], [10.492, 2.656, 8.434], [0.578, 3.699, 7.338], [7.33, 8.627, 10.067], [4.87, 2.836, 11.044], [1.722, 7.126, 10.158], [1.696, 10.354, 10.53], [9.18, 1.547, 6.06], [5.175, 9.927, 9.975], [6.654, 5.392, 6.315], [8.066, 1.84, 11.536], [1.675, 0.962, 11.74], [1.204, 1.643, 8.812], [1.964, 2.456, 11.168], [8.875, 8.574, 12.633], [6.86, 8.955, 14.723], [8.838, 5.912, 13.154], [7.882, 5.614, 7.32], [3.874, 9.891, 6.345], [2.011, 6.292, 8.81], [0.5, 7.221, 12.476], [6.485, 6.191, 10.002], [5.508, 2.968, 6.177], [1.426, 4.951, 11.79], [10.183, 0.298, 5.71], [0.75, 9.684, 6.274], [4.953, 0.424, 5.642], [7.767, 7.154, 9.637], [9.308, 1.839, 7.659], [2.27, 3.988, 10.777], [0.005, 1.187, 12.118], [3.853, 4.103, 11.03], [0.666, 5.363, 5.202], [6.073, 1.426, 6.324], [3.725, 6.947, 6.507], [9.153, 5.271, 6.476], [5.13, 4.514, 8.315], [2.044, 4.708, 9.321], [9.374, 1.61, 10.771], [10.303, 4.247, 6.017], [4.221, 5.457, 6.05], [9.885, 2.956, 9.925], [0.749, 0.138, 9.219], [6.656, 10.126, 12.154], [6.321, 4.695, 9.407], [3.804, 10.355, 7.909], [9.635, 3.022, 13.859], [2.442, 7.147, 5.571], [4.506, 8.368, 6.27], [0.769, 9.697, 7.907], [0.193, 8.203, 5.808], [6.123, 9.141, 10.979], [5.209, 8.086, 11.81], [7.91, 7.113, 7.971], [4.909, 0.551, 8.859], [3.151, 6.726, 12.374], [7.689, 4.542, 8.542], [4.483, 1.812, 9.826], [3.37, 6.848, 8.104], [9.739, 0.297, 9.852], [9.046, 6.809, 10.597], [9.859, 1.472, 13.729], [0.813, 6.758, 23.36], [0.805, 2.756, 21.792], [0.813, 5.281, 21.976], [4.311, 1.504, 23.372], [5.914, 6.764, 19.718], [2.551, 10.47, 18.359], [2.563, 5.607, 23.792], [0.654, 2.671, 19.626], [2.514, 3.817, 20.039], [9.59, 8.808, 20.097], [6.061, 4.167, 22.266], [6.063, 0.356, 23.798], [0.81, 1.501, 23.372], [7.809, 0.034, 21.978], [1.604, 1.066, 16.976], [8.07, 6.473, 18.49], [2.624, 9.181, 20.157], [3.075, 9.518, 15.551], [2.403, 0.944, 15.197], [2.363, 5.168, 18.313], [7.812, 6.757, 23.362], [4.308, 8.005, 21.784], [0.811, 0.036, 21.97], [9.472, 5.1, 17.947], [2.56, 2.798, 23.746], [7.806, 2.757, 21.786], [1.035, 9.086, 18.029], [7.854, 2.688, 19.649], [6.064, 8.047, 23.74], [7.81, 1.506, 23.37], [4.312, 0.032, 21.983], [2.561, 4.165, 22.27], [9.376, 5.457, 16.088], [4.546, 7.459, 14.331], [5.943, 3.747, 14.861], [0.473, 6.255, 18.735], [6.061, 9.419, 22.268], [9.56, 9.422, 22.256], [6.173, 5.352, 18.382], [3.827, 7.652, 16.22], [9.454, 1.645, 19.005], [4.312, 6.752, 23.367], [2.555, 8.05, 23.737], [9.554, 2.801, 23.748], [7.807, 8.007, 21.777], [0.921, 7.961, 19.625], [2.544, 6.214, 16.564], [9.562, 5.612, 23.79], [4.31, 5.281, 21.977], [2.862, 2.975, 14.595], [9.562, 8.052, 23.727], [4.392, 8.038, 19.728], [4.308, 2.753, 21.787], [2.56, 9.418, 22.262], [7.698, 3.929, 18.028], [7.794, 9.376, 17.931], [4.607, 1.179, 15.145], [6.252, 1.631, 19.313], [7.708, 8.235, 19.477], [9.562, 0.357, 23.788], [6.062, 5.606, 23.79], [9.542, 4.012, 20.145], [5.02, 2.293, 12.56], [4.473, 2.738, 19.572], [2.557, 0.355, 23.791], [6.015, 9.275, 20.155], [7.811, 5.284, 21.975], [0.814, 8.006, 21.774], [6.058, 2.798, 23.741], [9.559, 4.169, 22.271], [6.093, 4.044, 20.136], [4.33, 4.309, 18.227], [2.849, 6.706, 19.482], [4.129, 8.93, 17.906], [8.512, 0.602, 14.038], [5.785, 5.697, 12.85], [5.458, 6.587, 16.916], [4.621, 2.79, 14.38], [0.785, 3.85, 17.934], [4.595, 9.866, 13.572], [4.006, 1.357, 18.244], [9.812, 0.016, 17.168], [0.431, 0.814, 14.707], [7.462, 3.791, 12.853], [7.099, 6.39, 15.018], [1.789, 1.115, 19.74], [7.774, 9.637, 13.456], [0.512, 4.842, 14.487], [2.508, 0.513, 12.995], [5.902, 0.212, 17.297]]}, "structure_after_r2SCAN": {"cell_angstrom": [10.5, 10.5, 29.0], "elements": "O Si O O O Si Si Si Si O O Si O O Si O O Si O O O Si O O O O O Si Si Si O O O O O Si O Si O Si O O O Si Si O O O Si Si O O Si O Si O O O O O O Si O O Si O O O O O O Si Hf O O Hf O Hf O Hf O O Hf O Hf O O O O O Hf Hf Hf O O Hf O O O Hf O Hf O Hf O O O O Hf Hf Hf Hf O Hf O O O Hf O O O O O Hf O Hf O O O O Hf O O O O Hf O O O O O Hf O O O O O O O Ge O Sr O Sr O Sr Sr O Ge Sr O Sr", "tags": "000101101000011110101101111000110100010111000001100111101000011001010111222211211122221111112221221122221111221112222112212122111112211121222211111111111111111111", "positions_angstrom": [[9.705, 2.914, 5.284], [5.353, 4.503, 6.694], [2.316, 9.972, 5.808], [6.253, 3.612, 10.564], [0.91, 6.389, 7.624], [9.363, 7.209, 12.2], [4.685, 6.983, 12.861], [0.956, 6.766, 6.025], [1.725, 6.624, 11.671], [6.154, 0.969, 7.89], [7.594, 1.298, 5.722], [10.492, 2.656, 8.434], [0.578, 3.699, 7.338], [7.305, 8.656, 10.025], [4.873, 2.855, 11.032], [1.696, 7.149, 10.134], [1.65, 10.376, 10.543], [9.18, 1.547, 6.06], [5.138, 9.926, 9.965], [6.654, 5.392, 6.315], [8.061, 1.96, 11.523], [1.646, 1.034, 11.709], [1.204, 1.643, 8.812], [1.954, 2.503, 11.106], [8.956, 8.747, 12.533], [6.88, 9.046, 14.597], [8.78, 6.094, 13.161], [7.882, 5.614, 7.32], [3.874, 9.891, 6.345], [2.011, 6.292, 8.81], [0.499, 7.272, 12.467], [6.5, 6.2, 10.004], [5.508, 2.968, 6.177], [1.441, 5.003, 11.785], [10.183, 0.298, 5.71], [0.75, 9.684, 6.274], [4.953, 0.424, 5.642], [7.765, 7.184, 9.63], [9.308, 1.839, 7.659], [2.283, 4.036, 10.782], [-0.014, 1.306, 12.091], [3.866, 4.129, 11.026], [0.666, 5.363, 5.202], [6.073, 1.426, 6.324], [3.725, 6.947, 6.507], [9.153, 5.271, 6.476], [5.13, 4.514, 8.315], [2.056, 4.721, 9.313], [9.36, 1.683, 10.761], [10.303, 4.247, 6.017], [4.221, 5.457, 6.05], [9.89, 3.011, 9.901], [0.72, 0.147, 9.222], [6.691, 10.231, 12.065], [6.322, 4.708, 9.406], [3.804, 10.355, 7.909], [9.624, 3.191, 13.83], [2.442, 7.147, 5.571], [4.506, 8.368, 6.27], [0.769, 9.697, 7.907], [0.193, 8.203, 5.808], [6.128, 9.192, 10.963], [5.231, 8.171, 11.83], [7.91, 7.113, 7.971], [4.909, 0.551, 8.859], [3.142, 6.824, 12.344], [7.689, 4.542, 8.542], [4.492, 1.824, 9.815], [3.37, 6.848, 8.104], [9.71, 0.356, 9.846], [9.051, 6.876, 10.588], [9.82, 1.634, 13.691], [0.694, 7.32, 23.356], [0.686, 3.318, 21.788], [0.694, 5.843, 21.972], [4.192, 2.066, 23.369], [5.804, 7.308, 19.723], [2.466, 10.994, 18.382], [2.444, 6.169, 23.788], [0.536, 3.204, 19.654], [2.386, 4.375, 20.057], [9.481, 9.332, 20.085], [5.942, 4.729, 22.262], [5.944, 0.918, 23.795], [0.69, 2.063, 23.368], [7.69, 0.596, 21.974], [1.585, 1.46, 16.881], [7.971, 6.985, 18.499], [2.521, 9.728, 20.153], [2.988, 9.765, 15.427], [2.36, 1.164, 15.114], [2.249, 5.678, 18.344], [7.693, 7.319, 23.359], [4.189, 8.566, 21.781], [0.692, 0.598, 21.967], [9.373, 5.604, 17.984], [2.441, 3.36, 23.743], [7.687, 3.319, 21.783], [0.944, 9.598, 18.044], [7.743, 3.209, 19.661], [5.945, 8.609, 23.736], [7.692, 2.067, 23.367], [4.193, 0.594, 21.98], [2.442, 4.727, 22.267], [9.306, 5.845, 16.096], [4.453, 7.688, 14.324], [5.983, 3.831, 14.831], [0.372, 6.776, 18.73], [5.942, 9.981, 22.264], [9.441, 9.984, 22.253], [6.076, 5.862, 18.431], [3.747, 8.017, 16.21], [9.352, 2.169, 19.019], [4.193, 7.314, 23.364], [2.436, 8.612, 23.734], [9.435, 3.363, 23.745], [7.688, 8.569, 21.774], [0.819, 8.482, 19.632], [2.448, 6.603, 16.542], [9.443, 6.174, 23.786], [4.192, 5.843, 21.973], [2.869, 3.168, 14.469], [9.443, 8.614, 23.724], [4.286, 8.582, 19.728], [4.189, 3.315, 21.783], [2.441, 9.98, 22.259], [7.584, 4.444, 18.031], [7.71, 9.87, 17.922], [4.57, 1.357, 15.145], [6.137, 2.169, 19.353], [7.604, 8.753, 19.484], [9.444, 0.919, 23.784], [5.942, 6.167, 23.787], [9.418, 4.561, 20.127], [5.025, 2.328, 12.551], [4.345, 3.26, 19.583], [2.438, 0.917, 23.787], [5.902, 9.826, 20.126], [7.692, 5.846, 21.971], [0.694, 8.568, 21.77], [5.939, 3.36, 23.738], [9.44, 4.731, 22.268], [5.976, 4.573, 20.144], [4.217, 4.817, 18.252], [2.744, 7.253, 19.457], [4.022, 9.408, 17.864], [8.472, 0.761, 13.97], [5.715, 5.815, 12.933], [5.391, 7.009, 16.906], [4.623, 2.944, 14.339], [0.682, 4.347, 17.944], [4.637, 10.072, 13.538], [3.925, 1.867, 18.25], [9.731, 0.475, 17.154], [0.38, 0.971, 14.667], [7.451, 3.952, 12.836], [7.057, 6.578, 15.045], [1.734, 1.695, 19.725], [7.813, 9.76, 13.374], [0.434, 5.078, 14.573], [2.495, 0.635, 12.961], [5.82, 0.709, 17.372]]}, "run_times": ["melt and quench of 2 cells with the learned potential PET-MAD, 64 runs (162 atoms): 2,434 to 6,188 s each on 4 vCPUs (AMD EPYC, Intel Xeon).", "r²SCAN relaxation, 128 runs (162 atoms): 106 to 1,242 s each on 16 vCPUs (AMD EPYC, Intel Xeon).", "HSE06 single point, 4 runs (162 atoms): 413 to 866 s each on 16 vCPUs (AMD EPYC, Intel Xeon)."]}